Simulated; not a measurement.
{"formula": "SrLa2O4", "space_group": "Cmcm", "property": "Seebeck coefficient against doping and temperature", "of": {"carriers": "holes"}, "method": {"name": "Boltzmann equation at a constant relaxation time, on HSE06's bands with spin–orbit coupling, as our own script fitted them to its levels and r²SCAN's", "program": "The DFT code and BoltzTraP2 26.3.1", "known_error": "In our only tests with gaps over 1 eV in r²SCAN, on three oxides and TiCoSb, whose gaps reach 2.2 eV, it fell short of all 14 measured coefficients, typically by a third. Our checks add no k-points between the lines that a note describes, so a value can occasionally be off by several times what they show, above all where many bands cross near an edge, as in a supercell."}, "notes": ["Each mass is that of one parabolic band with as many holes and the same conductivity or Seebeck coefficient.", "While one sign of carrier conducts, the coefficient depends on how the relaxation time changes with energy, and not on its length. The second set of values has scattering in proportion to the density of states, which in doped crystals missed measurements by more, nearly always falling short, and sometimes had the wrong sign.", "Doping only moves the Fermi level in the static crystal's bands, which is crude at 10²¹ per cm³. Phonon drag and polarons are left out, and whether the crystal can be so doped or so heated isn't calculated.", "The remaining notes are on the crystal's structure and ground state.", "The gap in r²SCAN is typically 20 to 30% too narrow, by our tests."], "caution": "Some of these results are doubtful; see the notes after them.", "values": {"net_doping_per_cm3": [1e+18, 1e+19, 1e+20, 1e+21], "seebeck_coefficient_microvolt_per_K": {"300 K": [744, 545, 347, 151], "600 K": [794, 595, 396, 196], "900 K": [820, 621, 423, 223]}, "seebeck_coefficient_with_scattering_by_density_of_states_microvolt_per_K": {"300 K": [724, 526, 330, 147], "600 K": [784, 586, 388, 188], "900 K": [806, 608, 409, 208]}, "seebeck_coefficient_by_axis_microvolt_per_K": {"a": {"300 K": [738, 540, 342, 145], "600 K": [826, 628, 430, 239], "900 K": [884, 685, 487, 293]}, "b": {"300 K": [791, 592, 393, 185], "600 K": [816, 618, 419, 214], "900 K": [834, 636, 437, 235]}, "c": {"300 K": [742, 543, 345, 149], "600 K": [790, 592, 393, 193], "900 K": [815, 616, 418, 217]}}, "conductivity_over_relaxation_time_1e18_per_ohm_m_s": {"300 K": [0.013, 0.13, 1.3, 13], "600 K": [0.012, 0.12, 1.2, 11], "900 K": [0.0099, 0.099, 0.99, 9.5]}, "conductivity_over_relaxation_time_by_axis_1e18_per_ohm_m_s": {"a": {"300 K": [0.0016, 0.016, 0.16, 1.5], "600 K": [0.0015, 0.015, 0.15, 1.5], "900 K": [0.0016, 0.016, 0.16, 1.7]}, "b": {"300 K": [0.0017, 0.017, 0.17, 2.1], "600 K": [0.002, 0.02, 0.2, 2.1], "900 K": [0.0019, 0.019, 0.19, 1.9]}, "c": {"300 K": [0.035, 0.35, 3.5, 34], "600 K": [0.031, 0.31, 3.1, 30], "900 K": [0.026, 0.26, 2.6, 25]}}, "fermi_level_below_the_valence_band_top_eV": {"300 K": [-0.16, -0.1, -0.04, 0.04], "600 K": [-0.37, -0.25, -0.13, 0.0], "900 K": [-0.6, -0.42, -0.24, -0.05]}, "conductivity_mass_in_electron_masses": {"300 K": [2.2, 2.2, 2.2, 2.2], "600 K": [2.4, 2.4, 2.4, 2.5], "900 K": [2.8, 2.8, 2.8, 3.0]}, "seebeck_mass_in_electron_masses": {"300 K": [7.0, 6.9, 6.9, 6.2], "600 K": [5.1, 5.1, 5.1, 4.7], "900 K": [4.2, 4.2, 4.1, 3.9]}, "highest_power_factor_over_relaxation_time_1e10_W_per_m_K2_s": {"300 K": 29, "600 K": 43, "900 K": 47}, "doping_at_that_power_factor_per_cm3": {"300 K": 8e+20, "600 K": 1e+21, "900 K": 1e+21}, "seebeck_coefficient_at_that_power_factor_microvolt_per_K": {"300 K": 170, "600 K": 196, "900 K": 223}, "gap_of_these_bands_eV": 4.05}, "structure": {"cell": {"a": 3.558, "b": 11.897, "c": 11.508}, "sites": [["Sr", "4c", 0, 0.113, 0.25], ["La", "8f", 0, 0.3682, 0.075], ["O", "4a", 0, 0, 0], ["O", "4c", 0, 0.4705, 0.25], ["O", "8f", 0, 0.2667, 0.6112]], "relaxed_in": "r²SCAN", "starting_structure": "a calculated one from the Materials Project"}, "ground_state": {"method": "r²SCAN", "program": "dft", "energy_above_hull_meV_per_atom": 78, "magnetic_order": "none"}, "notes_on_the_results": {"notes": ["The bands are r²SCAN's, corrected by a fit to HSE06's own levels at 39 k-points. Near the edges the fit misses a point that is left out of it by about 2 meV, on average.", "The bands have a gap of 4.05 eV, against a gap of 3.11 eV in r²SCAN with spin–orbit coupling. HSE06 places f bands only roughly, so these results would be unreliable if the narrow f bands of La lay near a band edge, which this calculation doesn't tell.", "Within 0.3 eV of their top, the valence bands have maxima at Γ (one valley), at the zone-boundary point k = (0.5, 0.5, 0) (2 valleys, 0.03 eV lower), at a point near k = (0.39, 1, 0) (2 valleys, 0.16 eV lower) and at the zone-boundary point k = (0.5, 0.5, 0) (one valley, 0.26 eV lower). Here k is in the reciprocal axes of the conventional cell. Valleys with a barrier of under 15 meV between them count as one. Where two bands cross, the interpolation can make the crossing look like a valley.", "The sums count the calculated bands' states within 1.2 eV of the band edges, with BoltzTraP2's limit on the Fermi function's argument (fd._FD_XMAX) set to 60. For the second set, our script finds the mean squared velocity at each energy in bins of 0.005 meV, on up to eight randomly shifted k-meshes.", "BoltzTraP2 interpolated the bands from 999 k-points that symmetry leaves distinct, and misses further points near the edges by about 1 meV. The crystal's lattice planes lie up to 11.5 Å apart, so each k-point near a band edge was put on a line of 16 across the zone, at right angles to those planes. As a check, the sums were repeated with lines of half as many, and with a Fourier series that is smoother from one line to the next, each time with other random shifts. That changes the given tables of Seebeck coefficients and conductivities by 4% or less, with a coefficient's size taken as at least 86 μV/K and at most 500.", "The values without an axis are for grains of all orientations side by side. It can conduct under 5% as well along a and along b as it does at best, so the coefficient there is of little use.", "The highest power factor is sought among the dopings of 10¹⁷ to 10²¹ per cm³ that give the coefficient the carriers' own sign, and leave the Fermi level within 0.5 eV of the gap. At 600 and 900 K it is still rising at one of those limits.", "The remaining notes are on the crystal's structure and ground state.", "Another structure of this formula, one from the Materials Project in space group Pnma, lies 35 meV per atom below the crystal."]}, "run_times": {"this_property": ["r²SCAN+SOC single point with band energies, 6 runs (14 atoms, 48 k-points): from 12 s (bands at 13 k-points) to 2.5 min (bands at 104 k-points) on 16 vCPUs, summing to 4.9 min.", "Gaussian-process model of a hybrid's correction to the bands, 3 runs: 2 to 3 s each on 4 vCPUs (AMD EPYC), summing to 7 s.", "HSE06+SOC single point with band energies, 2 runs (14 atoms, 20 k-points, light settings): 57 s (bands at 12 k-points) and 3.3 min (bands at 18 k-points) on 16 vCPUs.", "r²SCAN+SOC single point with band energies, 6 runs (14 atoms, 48 k-points): from 56 s (bands at 127 k-points) to 2.6 min (bands at 128 k-points) on 16 vCPUs (Intel Xeon), summing to 10 min.", "BoltzTraP2, band interpolation and Boltzmann transport, 3 runs (14 atoms, 15 bands): from 30 s (551 irreducible k-points) to 41 s (999 irreducible k-points) on 4 vCPUs (Intel Xeon), summing to 1.8 min.", "BoltzTraP2, band interpolation and search for valleys (14 atoms, 15 bands, 239 irreducible k-points): 4 s on 4 vCPUs (Intel Xeon).", "Together these used 5.4 vCPU-hours."]}}